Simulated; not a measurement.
{"formula": "Ir2TiAl", "space_group": "P4/mmm", "property": "relaxed structure and formation energy", "method": {"name": "r²SCAN", "program": "our DFT code", "known_error": "On alloys and other crystals with few anions or none in our tests, it missed measured formation enthalpies by 0.05 eV per atom and volumes by 1.5% on average. Its competing phases and elements may have used any of our builds. Put on one zero, their energies agreed within 0.13 meV per atom in nine of ten, but about one magnetic run in fifty ended in another state."}, "notes": ["A learned potential took the relaxation's first steps, and DFT finished it. No distortion of lower symmetry was looked for, except any that an order of spins or orbitals brings, so the crystal may be unstable against one.", "The values with spin–orbit coupling rest on a further run, with no atom moved. All the others leave it out. In our tests on six compounds, our DFT code and VASP differed by 0.01 eV per atom on average in the coupling's effect on the formation energy.", "The hull is built from a list of measured and predicted phases of these elements, in the same method. Most of those were relaxed by a learned potential and then loosely by DFT, which in a few left the potential's cell as it was.", "In our tests the cohesive energies of 22 transition metals missed by 0.4 eV per atom on average, and a compound carries its elements' errors in proportion.", "The states at the Fermi level are averaged over about 0.1 eV.", "The formation energy is relative to fcc Ir, ω-Ti (lower in r²SCAN than its usual form) and fcc Al."], "values": {"formation_energy_eV_per_atom": -1.022, "energy_above_hull_meV_per_atom": 56, "cohesive_energy_eV_per_atom": 6.65, "band_gap_eV": 0.0, "states_at_fermi_level_per_eV_per_atom": 0.43, "unenhanced_sommerfeld_coefficient_mJ_per_K2_per_mol_of_atoms": 1.01, "density_g_per_cm3": 13.45, "volume_Å3_per_atom": 14.18, "magnetic_order": "none", "formation_energy_with_spin_orbit_eV_per_atom": -1.002, "band_gap_with_spin_orbit_eV": 0.0, "states_at_fermi_level_with_spin_orbit_per_eV_per_atom": 0.43, "dimensions_of_bonding": 3, "is_polar": false, "nearest_neighbours_Å": {"Ir–Al": 2.6, "Ir–Ti": 2.7}, "neighbours": {"Ir": "4 Al at 2.60 Å, 4 Ti at 2.70 Å and 4 Ir at 2.92 Å", "Ti": "8 Ir at 2.70 Å and 4 Ti at 2.92 Å", "Al": "8 Ir at 2.60 Å and 4 Al at 2.92 Å"}, "shortest_distances_of_other_pairs_Å": {"Ti–Al": 3.33}, "lowest_mixture_of_other_formulas": [{"formula": "TiIr3Al2", "space_group": "P4/mmm", "share_of_atoms": 0.667, "formation_energy_eV_per_atom": -1.032, "structure_is_from": "Alexandria"}, {"formula": "Ti5Ir6Al", "space_group": "Immm", "share_of_atoms": 0.333, "formation_energy_eV_per_atom": -0.998, "structure_is_from": "Alexandria"}], "energy_above_that_mixture_meV_per_atom": -2}, "structure": {"cell": {"a": 2.918, "c": 6.661}, "sites": [["Ir", "2g", 0, 0, 0.2616], ["Ti", "1c", 0.5, 0.5, 0], ["Al", "1d", 0.5, 0.5, 0.5]], "relaxed_in": "r²SCAN", "before_relaxation": {"source": "a calculated one from the Alexandria database", "space_group": "P4/mmm", "cell": {"a": 2.932, "c": 6.714}, "sites": [["Ir", "2g", 0, 0, 0.2608], ["Ti", "1c", 0.5, 0.5, 0], ["Al", "1d", 0.5, 0.5, 0.5]]}}, "notes_on_the_results": {"notes": ["The crystal lies 56 meV per atom above another structure of this formula, one from OQMD in space group I4/mmm. That structure has a formation energy of −1.078 eV per atom and 14.2 Å³ per atom, and is listed with 4 atoms in its primitive cell. On its own mesh of k-points, that structure's gap is zero in r²SCAN.", "No lower state came from starting with parallel or opposed spins."]}, "run_times": {"relaxation_and_ground_state": ["The learned potential PET-MAD, first guess at the structure, which DFT may not use (4 atoms): 12 s on 4 vCPUs (AMD EPYC).", "Our DFT code, r²SCAN single point, 9 runs: from 4 s (4 atoms, 576 k-points, light settings) to 20 s (8 atoms, 288 k-points, spin-polarised, light settings) on 4 vCPUs (Intel Xeon), summing to 92 s.", "Our DFT code, r²SCAN relaxation (4 atoms, 648 k-points, 6 steps): 12 s on 4 vCPUs (Intel Xeon).", "Our DFT code, r²SCAN relaxation (4 atoms, 3,584 k-points, 7 steps): 19 s on 16 vCPUs (Intel Xeon).", "Our DFT code, r²SCAN single point with band energies (4 atoms, 768 k-points, bands at 325 k-points): 9 s on 4 vCPUs (Intel Xeon).", "Our DFT code, r²SCAN single point with density of states (4 atoms, 2,744 k-points): 14 s on 4 vCPUs (Intel Xeon).", "Our DFT code, r²SCAN+SOC single point with density of states (4 atoms, 2,744 k-points): 13 s on 16 vCPUs (Intel Xeon).", "Together these used 18 vCPU-minutes."]}}